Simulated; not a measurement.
{"formula": "Na4Pu3VS8", "space_group": "R-3m", "property": "magnetic ground state among collinear orders", "method": {"name": "r²SCAN", "program": "dft", "known_error": "On compounds of Ce, Yb and the actinides in our tests, it told rightly whether a magnet has a net moment or is an antiferromagnet in 29 of 41, and gave moments to 30 of 43 that have no magnetic order."}, "notes": ["The moments are spins alone, and a site's is that within a sphere whose radius is about 0.4 of its atom's shortest bond.", "A label such as S1 counts that element's sites, in the structure's order.", "The values with spin–orbit coupling rest on a further run, with no atom moved and the spins started along c. All the others leave it out. A small change in an actinide's spin doesn't show that the coupling matters little.", "The polarisation is averaged over about 0.1 eV.", "A partly filled 5f shell has several states in r²SCAN, and a calculation can end in one that is up to 0.1 eV per atom above the lowest, with another gap and another ranking of the magnetic orders.", "The moments on plutonium are the spins alone, without the orbital moment, which opposes the spin and is usually as large or larger. The real moments on plutonium, and their order, may be quite different, or they may vanish. With five 5f electrons plutonium's real moment is about 1 μB at most, and with six it is zero, so a larger spin here doesn't mean a larger real moment.", "Without a U, r²SCAN can turn an insulating sulfide or selenide with moments into a metal, as r²SCAN did GaV₄S₈ in our tests, though most such metals had no gap in HSE06 either.", "r²SCAN can give a metal moments that are too large, or that the real one lacks, and can choose the wrong order."], "caution": "Some of these results are doubtful; see the notes after them.", "structure": {"cell": {"a": 7.92, "c": 19.753}, "sites": [["Na", "3a", 0, 0, 0], ["Na", "9e", 0.5, 0, 0], ["Pu", "9d", 0.5, 0, 0.5], ["V", "3b", 0, 0, 0.5], ["S", "6c", 0, 0, 0.2454], ["S", "18h", 0.1586, 0.8414, 0.5735]], "relaxed_in": "r²SCAN", "starting_structure": "a calculated one from the Alexandria database"}, "values": {"magnetic_order": "ferromagnetic", "kind_of_order_is_decided_in_this_method": false, "net_moment_μB_per_formula_unit": 17.0, "magnetisation_T": 0.55, "site_moments_μB": {"Pu": 4.57, "V": 2.36, "S1": -0.08, "S2": -0.07}, "spin_polarisation_at_fermi_level_percent": 100, "whole_band_gap_of_the_insulating_spin_eV": 3.41, "with_spin_orbit": {"sizes_of_spin_moments_μB": {"Pu": 4.37, "V": 2.38}, "net_spin_moment_μB_per_formula_unit": 16.56}, "without_it_on_the_same_k_points": {"sizes_of_spin_moments_μB": {"Pu": 4.57, "V": 2.36}, "net_spin_moment_μB_per_formula_unit": 17.0}, "list_of_orders": [{"order": "parallel spins", "energy_meV_per_magnetic_atom": 0}, {"order": "spins opposed in none of the Pu–Pu pairs at 3.96 Å, none at 6.86 Å and all at 6.97 Å", "energy_meV_per_magnetic_atom": 0.6}, {"order": "spins opposed in 1/3 of the Pu–Pu pairs at 3.96 Å, 2/3 at 6.86 Å and 2/3 at 6.97 Å", "energy_meV_per_magnetic_atom": 24}, {"order": "spins opposed in 1/3 of the Pu–Pu pairs at 3.96 Å, 2/3 at 6.86 Å and 5/6 at 6.97 Å", "energy_meV_per_magnetic_atom": 24}, {"order": "Pu opposed to V", "energy_meV_per_magnetic_atom": 70}]}, "ground_state": {"method": "r²SCAN", "program": "dft", "energy_above_hull_meV_per_atom": 22}, "notes_on_the_results": {"notes": ["By their coarse meshes of k-points, the list's energies can be several meV off.", "The magnetic order is undecided, since the lowest states are too close to rank with confidence. One of them has opposed spins and no net moment, and the values are for another.", "This is the lowest state found from 13 collinear starts. The list's distances and energies, per Pu or V atom, are from rougher runs with fewer k-points, on the structure relaxed from parallel spins. With the full k-points, and relaxed only where that promised a gain, the best other state lies 0.6 meV per Pu or V atom higher. The list leaves out further states, from +32 up.", "The ground state's Fermi level lies less than 0.1 eV below a gap of about 0.4 eV, with 1 hole between them for every 16 atoms. It is a half-metal, with its gap in the minority spin. r²SCAN puts the filled 5f levels of plutonium too high and the empty ones too low, which can close a gap, and then makes its magnetic order and spin polarisation unreliable."]}}